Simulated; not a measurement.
{"formula": "Zn5Ga4", "space_group": "I4/mmm", "property": "optical response and colour of a metal", "method": {"name": "r²SCAN", "program": "dft", "known_error": "In our tests on 21 metals, its reflectance near 633 nm missed the measured one by 4 percentage points in the median, but by 19 to 28 in copper, TiN and AuAl₂, and in an earlier test by 38 in VN."}, "notes": ["The spectrum is that of independent particles, without local fields or spin–orbit coupling. The free electrons' damping isn't calculated, but taken as 0.1 eV. The transitions between bands are smeared by 0.1 eV, and their lifetimes, which would smooth peaks and dips, are left out.", "A reflectance is a flat surface's at normal incidence, and the colour is that of its mirror reflection in daylight. They and ε are means over polarisations. The film is free-standing and has that mean ε, and the sunlight is AM1.5G. The sphere is far smaller than the wavelength, and a value for a range is a mean over photon energy.", "The lowest plasmon is taken as the first energy at which ε₁ rises through zero with an ε₂ under 2, or under 5 if that zero is sharp. The strongest peak of energy loss can lie far higher. Over 8 eV ε₁ often grazes zero, so the plasmon can be many eV wide, and another zero could have counted. Its energy hasn't been tested against measurement."], "values": {"unscreened_plasma_energy_of_free_electrons_eV": 9.59, "least_unscreened_plasma_energy_over_polarisations_eV": 9.04, "polarisation_of_plasmon_and_onset": "none, as they are those of the mean ε", "lowest_plasmon_eV": 13.05, "interband_onset_eV": null, "reflectance_percent": {"450 nm": 87, "550 nm": 85, "633 nm": 86, "650 nm": 85}, "permittivity_at_633_nm": {"ε1": -42, "ε2": 27}, "interband_ε2": {"0.5 eV": 101, "0.75 eV": 71, "1 eV": 61, "1.25 eV": 53, "1.5 eV": 46, "2 eV": 25, "3 eV": 7.8, "5 eV": 1.5}, "plasmonic_quality_−ε1/ε2_at_633_nm": 1.5, "colour_CIELAB": {"L*": 94, "a*": 0, "b*": -1, "C*": 1}, "sunlight_absorbed_by_an_opaque_piece_percent": 13, "daylight_through_a_10_nm_film_percent": 10, "width_of_hyperbolic_range_eV": 0.0, "absorption_of_a_small_sphere_in_water_um2_per_um3": {"400 to 700 nm": 4.1, "700 to 1350 nm": 1.2}, "mean_interband_ε2_from_800_to_2500_nm": 62}, "structure": {"cell": {"a": 10.805, "c": 2.531}, "sites": [["Zn", "2a", 0, 0, 0], ["Zn", "8h", 0.3327, 0.3327, 0], ["Ga", "8i", 0.3243, 0, 0]], "relaxed_in": "r²SCAN", "starting_structure": "a calculated one from the Alexandria database"}, "ground_state": {"method": "r²SCAN", "program": "dft", "energy_above_hull_meV_per_atom": 113, "magnetic_order": "none"}, "notes_on_the_results": {"notes": ["The free electrons' plasma energy is 9.59 eV (9.9 across c and 9.0 along c). With the transitions between bands, the lowest plasmon lies at 13.05 eV, where the mean ε₁ rises through zero and ε₂, with the free electrons' part, is 0.38.", "The mean ε₂ of the transitions between bands is already over 1 at 0.3 eV, the lowest energy that is looked at, so no onset is given. A clear window, in which it stays under 1 just above the plasmon, is looked for only where the plasmon lies under 5 eV.", "The absorption of a small sphere of it in water has no strong, clear peak between 0.5 and 5 eV, but rises to 49 μm² per μm³ by 5 eV. The sphere's plasmon needs ε₁ near −3.5 and a small ε₂."]}, "run_times": {"this_property": ["r²SCAN single point with independent-particle optics (9 atoms, 648 k-points, 104 bands, k·p interpolation between the k-points): 1.8 min on 4 vCPUs (AMD EPYC)."]}}